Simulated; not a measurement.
{"formula": "BiPaO4", "space_group": "I4_1/amd", "property": "spin–orbit splittings at the band edges", "method": {"name": "r²SCAN with spin–orbit coupling", "program": "dft", "known_error": "In our tests on 11 semiconductors with no atom heavier than tellurium, r²SCAN's split-off energies were typically 5% under the measured ones (in Carrier and Wei, arXiv:cond-mat/0403409), while its gaps are usually too narrow, and its spin splittings have had only one test against measurement (Sakano et al., arXiv:1205.3005)."}, "notes": ["The bands, and so the gap, were made self-consistent with spin–orbit coupling, with no atom moved.", "The crystal has an inversion, which with time reversal keeps every level twofold, so no band's spins are split.", "Coordinates of k are in the reciprocal axes of the conventional cell.", "The remaining notes are on the crystal's structure and ground state.", "Few compounds of Pa have been made, so a missing competing phase is likelier than usual.", "Where empty 5f levels set the gap, that in r²SCAN can be far narrower than a hybrid functional's, and we haven't tested it against measurement.", "With spin–orbit coupling a gap in r²SCAN is usually too narrow, so it needn't be nearer the real one than the gap without."], "caution": "The crystal's structure or ground state is in some doubt; see the notes after the results.", "structure": {"origin_choice": 2, "cell": {"a": 5.496, "c": 10.854}, "sites": [["Bi", "4a", 0, 0.75, 0.125], ["Pa", "4b", 0, 0.25, 0.375], ["O", "16f", 0.2696, 0, 0]], "relaxed_in": "r²SCAN", "starting_structure": "a guess, made by putting other elements into another crystal's structure, and relaxing or resizing it with learned potentials"}, "values": {"r²SCAN_gap_without_the_coupling_eV": 2.44, "r²SCAN_gap_with_the_coupling_eV": 2.3, "valence_top_at": "zone-boundary point k = (0.5, 0.5, 0.5)", "conduction_bottom_at": "zone-boundary point k = (0.5, 0, 0.5)", "valence_spin_splitting_meV": 0, "valence_spin_splitting_coefficient_α_eV_Å": 0, "conduction_spin_splitting_meV": 0, "conduction_spin_splitting_coefficient_α_eV_Å": 0}, "ground_state": {"method": "r²SCAN", "program": "dft", "energy_above_hull_meV_per_atom": 17, "magnetic_order": "none"}, "notes_on_the_results": {"notes": ["Without the coupling, the conduction edge at the zone-boundary point k = (0.5, 0, 0.5) has three levels within 315 meV. With it, the second pair of levels there lies 274 meV higher than the first, and the third 416 meV higher. The closest fit to one threefold level has a split-off energy of 233 meV. That doesn't count as a value, since they may be unrelated f levels of Pa.", "Without the coupling, the valence edge isn't a threefold level that lies clear of the other bands, so it gets no split-off energy.", "The remaining notes are on the crystal's structure and ground state.", "The crystal lies 17 meV per atom above another structure of this formula, one from our own calculations in space group R-3m."]}, "run_times": {"this_property": ["r²SCAN+SOC single point with band energies (12 atoms, 75 k-points, with a search for the band edges over many further k-points): 8 s on 16 vCPUs (AMD EPYC)."]}}